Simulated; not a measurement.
{"formula": "Y4CoPd3", "space_group": "Pmm2", "property": "electric field gradients and quadrupole couplings", "method": {"name": "r²SCAN", "program": "our DFT code", "known_error": "In our tests on 74 crystals, none a known magnet or with a U, 83 quadrupole couplings lay typically 10% from the measured ones, but small ones can be far off, and in four salts with nearly degenerate d orbitals Fe's Mössbauer splittings were mostly 1.6 to 3 times too large."}, "notes": ["The gradients are for atoms at rest. Vzz is the tensor's principal value of largest size. A coupling is the size of eQVzz/h, for the isotope's tabulated quadrupole moment Q (Stone, IAEA, INDC(NDS)-0833, 2021). A site's number counts its element's sites in the structure's order.", "The gradients are those of the magnetic state, whose order, uneven filling of the orbitals or slight distortion can give a site a gradient or an asymmetry that the structure's symmetry forbids. Where it makes a site's atoms differ, the largest is given. An NQR line leaves out the hyperfine field of that order, which would split it.", "The remaining notes are on the crystal's structure and ground state.", "r²SCAN puts the magnetic metals Cr, Fe and Co too low in energy beside many of their compounds, so one that has been made can seem unstable, most of all where that element is among its competing phases.", "r²SCAN can give a metal moments that are too large, or that the real one lacks, and can choose the wrong order."], "caution": "Some of these results are doubtful; see the notes after them.", "structure": {"cell": {"a": 3.735, "b": 4.505, "c": 10.394}, "sites": [["Y", "1a", 0, 0, 0], ["Y", "1b", 0, 0.5, 0.2696], ["Y", "1c", 0.5, 0, 0.4992], ["Y", "1d", 0.5, 0.5, 0.7839], ["Pd", "1a", 0, 0, 0.7191], ["Pd", "1b", 0, 0.5, 0.5517], ["Pd", "1c", 0.5, 0, 0.2176], ["Co", "1d", 0.5, 0.5, 0.058]], "relaxed_in": "r²SCAN", "starting_structure": "a guess, made by putting other elements into a known structure and scaling its cell"}, "values": {"sites": {"Y1": {"Vzz_1e21_V_per_m2": -2.27, "asymmetry": 0.56}, "Y2": {"Vzz_1e21_V_per_m2": 0.6, "asymmetry": 0.5}, "Y3": {"Vzz_1e21_V_per_m2": 0.93, "asymmetry": 0.89}, "Y4": {"Vzz_1e21_V_per_m2": 1.22, "asymmetry": 0.91}, "Pd1": {"Vzz_1e21_V_per_m2": -7.4, "asymmetry": 0.18, "isotope": "105Pd", "quadrupole_coupling_size_MHz": 118, "highest_NQR_line_MHz": 35.2}, "Pd2": {"Vzz_1e21_V_per_m2": -5.44, "asymmetry": 0.61, "isotope": "105Pd", "quadrupole_coupling_size_MHz": 86.8, "highest_NQR_line_MHz": 24.5}, "Pd3": {"Vzz_1e21_V_per_m2": -9.63, "asymmetry": 0.26, "isotope": "105Pd", "quadrupole_coupling_size_MHz": 154, "highest_NQR_line_MHz": 45.5}, "Co": {"Vzz_1e21_V_per_m2": 3.28, "asymmetry": 0.11, "Vzz_axis": "along a", "isotope": "59Co", "quadrupole_coupling_size_MHz": 33.3, "highest_NQR_line_MHz": 7.13}}}, "ground_state": {"method": "r²SCAN", "program": "our DFT code", "energy_above_hull_meV_per_atom": 47, "magnetic_order": "antiferromagnetic"}, "notes_on_the_results": {"notes": ["By Löwdin's projections, Co's d orbitals hold 7.89 electrons, and dxy + dx²−y² − (dxz + dyz)/2 − dz² is +0.10, with z along the axis of Vzz. These counts move charge from anions to cations, so they compare only between sites with like neighbours, and to about 0.03 electron. A positive imbalance makes Vzz more positive, but uneven p orbitals, which aren't counted, often outweigh it.", "The gradient at Pd1, Pd2 and Pd3 is what is left of large parts that cancel. In our repeats of gradients over 0.3 × 10²¹ V/m² that passed our other checks, our DFT code's and VASP's sizes differed by over a quarter at 3 of 36 sites of Pd and 12 of 55 of Pt.", "At Y1, Y2, Y3, Y4, Pd1, Pd2 and Pd3, a coarser mesh of k-points may change the gradient by up to a quarter, or by 0.04 × 10²¹ V/m² where it is small.", "Where the asymmetry is near 1, Vzz's sign and axis say little."]}, "run_times": {"this_property": ["Our DFT code, r²SCAN single point with electric field gradients, 2 runs (16 atoms, spin-polarised): 92 s (252 k-points) and 2.3 min (504 k-points) on 16 vCPUs (AMD EPYC).", "Our DFT code, r²SCAN single point (16 atoms, 264 k-points, spin-polarised): 1.9 min on 16 vCPUs (AMD EPYC).", "Together these used 91 vCPU-minutes."]}}